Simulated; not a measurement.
{"material": "amorphous Zr₆₀Ta₂₃Ge₁₇ oxide", "family": "optical oxide films and glasses", "design": {"base": "Zr", "second": "Ta", "second_percent": 23, "third": "Ge", "third_percent": 17, "fourth": null, "fourth_percent": 0}, "nominal_atomic_percent": {"Ge": 5.46, "O": 67.9, "Ta": 7.38, "Zr": 19.26}, "method": "One cell of this glass, which learned potentials quenched from the melt and DFT then relaxed. One cell's values scatter about the glass's. Springs kept the hot anions from pairing. So fast a quench leaves more disorder than a real glass has, and the composition may really crystallise or unmix. VASP then calculated the cells in r²SCAN+rVV10 at one k-point, without spin. A learned potential proposes how the ions follow a strain or a field, and directions in which it slides are pinned. That can leave one cell's modulus a fifth too high. The moduli are Voigt's averages, an upper bound. Neighbours are counted within 1.32 times the cation's usual distance to its three nearest anions, and their means are over the cations. The mean bond length averages each kind of bond's median. The formation energy is from the elements' crystals and molecules, with no correction. The electrons' responses are plain r²SCAN's. The spectrum is of independent electrons on a finer mesh, with the empty bands raised by HSE06's shift. Tauc's line is fitted where α is 30,000 to 200,000 per cm, and no gap is given where it ends well below the cells' lowest transitions. The index is at 633 nm, from ε∞ in a finite field, with that spectrum's dispersion.", "check_against_measurements": {"summary": "Against measurements on dense films and bulk glasses of oxides and oxynitrides, this method's mean error, and its root-mean-square error in a change, were: density 1% low and 5% (45 cases); Young's modulus 18% low and 21% (29 cases); index 1% high and 3% (34 cases); dielectric constant κ 3% low and 37% (76 cases); Tauc gap 13% low and 23% (31 cases, and 1 with no value). Over amorphous materials of all sorts, they were 1% high and 2% for 50 bond lengths, and 1% high and 13% for 53 coordination numbers. No formation energy or thermal conductivity was compared.", "properties": {"density": {"bar": "met", "least_change_taken_as_resolved": "12%"}, "Young's modulus": {"bar": "missed, with an error in a change of 21% (23% among films), against a bar of 11% and 64% for predicting no change", "least_change_taken_as_resolved": "26%"}, "refractive index": {"bar": "missed, with an error in a change of 4.1% among films, against a bar of 3.5% and 19% for predicting no change", "least_change_taken_as_resolved": "7%"}, "dielectric constant κ": {"bar": "missed, with an error in a change of 37% (45% among films), against a bar of 15% and 90% for predicting no change", "least_change_taken_as_resolved": "57%"}, "Tauc gap": {"bar": "missed, with an error in a change of 23%, against a bar of 9% and 39% for predicting no change", "least_change_taken_as_resolved": "26%"}, "mean bond length": {"bar": "missed, with an error in a change of 2.7% among films, against a bar of 2% and 22% for predicting no change", "least_change_taken_as_resolved": "4%"}, "mean coordination number": {"bar": "missed, with an error in a change of 13% (15% among films), against a bar of 10% and 69% for predicting no change", "least_change_taken_as_resolved": "17%"}}}, "known_limit": "In the comparison with measurements, five of nine films with much La or Zr had a calculated κ of 1.6 to 1.8 times the measured one, though two of LaLuO₃ had a third too little. So a rise in κ that comes from adding either may not be real.", "atoms_in_the_cell": {"Ge": 5, "O": 68, "Ta": 8, "Zr": 19}, "density_g_per_cm3": 5.865, "youngs_modulus_gpa": 114.728, "mean_coordination": 5.812, "mean_bond_length_angstrom": 2.05, "formation_energy_ev_per_atom": -3.195, "static_dielectric_constant": 19.237, "refractive_index": 2.089, "tauc_gap_ev": 5.106, "bulk_modulus_gpa": 99.06, "shear_modulus_gpa": 43.891, "electronic_dielectric_constant": 4.214, "hse06_gap_between_levels_at_gamma_ev": 5.15, "failures": [], "structure_from_the_learned_potential": {"cubic_cell_side_angstrom": 10.95, "positions_angstrom": {"Ge": [[1.808, 4.682, 0.166], [7.941, 3.429, 1.873], [3.905, 6.943, 5.106], [6.938, 9.977, 4.122], [7.066, 3.224, 5.859]], "O": [[3.953, 9.142, 0.048], [10.734, 10.601, 1.542], [8.511, 2.243, 5.744], [7.569, 2.374, 0.494], [9.448, 6.945, 7.74], [8.916, 2.506, 2.899], [0.41, 8.13, 5.588], [1.705, 9.967, 7.715], [6.486, 7.132, 6.561], [6.075, 8.429, 8.971], [1.037, 6.409, 8.015], [1.611, 5.123, 1.878], [0.319, 7.376, 2.918], [8.91, 8.145, 1.912], [1.567, 1.646, 9.086], [6.07, 5.432, 0.442], [2.701, 0.472, 1.539], [2.48, 3.058, 0.007], [4.113, 6.847, 1.565], [8.732, 4.848, 1.196], [7.56, 4.644, 5.044], [5.276, 6.245, 4.206], [7.203, 1.084, 9.289], [10.224, 1.173, 10.473], [7.182, 6.366, 2.655], [3.737, 1.921, 7.181], [4.939, 5.938, 8.872], [5.014, 3.181, 9.652], [7.751, 9.408, 7.361], [0.228, 2.073, 4.419], [5.863, 10.715, 0.762], [10.27, 9.366, 8.992], [2.595, 6.539, 4.049], [3.039, 2.581, 4.073], [0.242, 0.747, 6.582], [0.578, 2.342, 1.986], [4.882, 2.131, 1.432], [0.276, 4.648, 10.305], [9.396, 6.574, 4.861], [0.545, 4.489, 5.107], [7.942, 8.617, 4.613], [3.957, 0.802, 9.81], [4.429, 8.483, 5.686], [10.556, 10.283, 4.299], [2.638, 4.182, 8.343], [8.485, 3.897, 9.464], [10.198, 4.448, 7.341], [6.225, 10.509, 5.616], [8.521, 9.632, 10.615], [6.424, 3.783, 2.711], [5.923, 9.232, 2.907], [1.336, 7.888, 0.579], [2.828, 8.86, 2.775], [8.094, 10.804, 3.022], [9.689, 1.821, 8.1], [6.615, 7.913, 0.542], [6.601, 3.754, 7.443], [2.773, 10.769, 5.058], [4.031, 4.344, 2.686], [7.765, 6.285, 9.689], [2.884, 5.869, 10.365], [1.345, 10.35, 10.267], [5.684, 2.428, 5.077], [4.796, 0.619, 3.552], [3.418, 7.915, 8.816], [3.442, 6.02, 6.52], [9.714, 7.171, 10.653], [4.549, 10.295, 7.544]], "Ta": [[4.787, 2.558, 3.223], [3.274, 2.511, 8.867], [5.934, 8.89, 7.119], [8.087, 6.627, 0.826], [2.854, 6.095, 8.3], [2.037, 7.244, 2.243], [8.726, 2.037, 9.702], [5.359, 5.597, 2.272]], "Zr": [[4.792, 7.356, 10.477], [7.465, 9.663, 1.301], [10.737, 9.076, 0.13], [1.354, 1.286, 0.423], [0.153, 0.223, 8.571], [5.701, 1.466, 10.684], [4.118, 10.163, 2.003], [8.398, 8.345, 8.898], [4.391, 0.602, 5.77], [1.132, 10.071, 5.75], [10.35, 2.681, 6.225], [10.843, 6.17, 6.229], [7.31, 6.554, 4.841], [3.169, 9.897, 9.17], [6.381, 4.676, 9.163], [9.934, 8.359, 3.947], [1.41, 3.552, 3.511], [9.845, 5.474, 9.15], [10.17, 0.954, 3.008]]}}, "structure_relaxed_by_dft": {"cubic_cell_side_angstrom": 10.946, "positions_angstrom": {"Ge": [[1.818, 4.683, 0.17], [7.942, 3.433, 1.869], [3.891, 6.953, 5.104], [6.92, 9.998, 4.122], [7.075, 3.22, 5.861]], "O": [[3.949, 9.131, 0.049], [10.724, 10.578, 1.554], [8.516, 2.233, 5.731], [7.555, 2.394, 0.479], [9.44, 6.945, 7.728], [8.923, 2.507, 2.891], [0.404, 8.124, 5.58], [1.7, 9.972, 7.715], [6.472, 7.14, 6.553], [6.068, 8.43, 8.97], [1.022, 6.393, 8.016], [1.62, 5.124, 1.883], [0.32, 7.394, 2.899], [8.907, 8.137, 1.906], [1.559, 1.649, 9.087], [6.07, 5.425, 0.438], [2.704, 0.481, 1.567], [2.497, 3.06, 0.007], [4.103, 6.832, 1.568], [8.726, 4.855, 1.189], [7.553, 4.654, 5.054], [5.262, 6.255, 4.197], [7.203, 1.073, 9.28], [10.219, 1.182, 10.491], [7.172, 6.363, 2.655], [3.722, 1.924, 7.177], [4.942, 5.928, 8.872], [5.012, 3.171, 9.645], [7.757, 9.414, 7.352], [0.249, 2.073, 4.42], [5.863, 10.689, 0.739], [10.26, 9.377, 8.999], [2.569, 6.545, 4.053], [3.056, 2.526, 4.09], [0.238, 0.744, 6.577], [0.598, 2.339, 1.99], [4.906, 2.111, 1.434], [0.28, 4.65, 10.311], [9.392, 6.578, 4.839], [0.56, 4.487, 5.105], [7.932, 8.627, 4.6], [3.935, 0.805, 9.826], [4.41, 8.495, 5.701], [10.56, 10.283, 4.302], [2.628, 4.186, 8.351], [8.495, 3.901, 9.452], [10.189, 4.452, 7.326], [6.213, 10.512, 5.629], [8.508, 9.615, 10.619], [6.426, 3.786, 2.716], [5.92, 9.217, 2.904], [1.341, 7.873, 0.568], [2.836, 8.856, 2.769], [8.089, 10.818, 3.022], [9.688, 1.83, 8.097], [6.606, 7.906, 0.551], [6.6, 3.731, 7.451], [2.766, 10.763, 5.041], [4.02, 4.323, 2.696], [7.765, 6.291, 9.689], [2.888, 5.877, 10.363], [1.342, 10.351, 10.269], [5.689, 2.431, 5.071], [4.832, 0.599, 3.559], [3.407, 7.914, 8.809], [3.445, 6.014, 6.515], [9.711, 7.175, 10.638], [4.542, 10.299, 7.55]], "Ta": [[4.798, 2.546, 3.228], [3.268, 2.516, 8.871], [5.931, 8.903, 7.118], [8.082, 6.63, 0.817], [2.849, 6.097, 8.296], [2.044, 7.235, 2.229], [8.725, 2.036, 9.702], [5.355, 5.585, 2.279]], "Zr": [[4.787, 7.347, 10.477], [7.466, 9.663, 1.313], [10.731, 9.072, 0.133], [1.371, 1.285, 0.426], [0.151, 0.235, 8.569], [5.701, 1.449, 10.667], [4.122, 10.157, 2.004], [8.398, 8.344, 8.884], [4.37, 0.611, 5.764], [1.13, 10.057, 5.747], [10.358, 2.678, 6.227], [10.839, 6.17, 6.207], [7.302, 6.564, 4.83], [3.158, 9.896, 9.169], [6.384, 4.669, 9.171], [9.925, 8.365, 3.93], [1.438, 3.545, 3.522], [9.857, 5.472, 9.137], [10.181, 0.957, 3.015]]}}, "run_times": ["melt and quench on the learned potential PET-MAD-S 1.6 (with VASP's single points, to correct its pressure), 6 runs (96 to 100 atoms): 4,775 to 8,929 s each on 4 vCPUs (AMD EPYC).", "r²SCAN+rVV10 relaxation in VASP, 6 runs (96 to 100 atoms): 507 to 1,644 s each on 16 vCPUs (AMD EPYC, Intel Xeon).", "r²SCAN response to a field in VASP, 4 runs (96 to 100 atoms): 1,630 to 2,508 s each on 16 vCPUs (AMD EPYC).", "r²SCAN+rVV10 force constants in VASP, 4 runs (96 to 100 atoms): 799 to 892 s each on 16 vCPUs (AMD EPYC).", "r²SCAN+rVV10 elastic constants in VASP, 5 runs (96 to 100 atoms): 1,342 to 2,136 s each on 16 vCPUs (AMD EPYC, Intel Xeon).", "HSE06 levels in VASP, 4 runs (96 to 100 atoms): 209 to 382 s each on 16 vCPUs (AMD EPYC).", "r²SCAN optical spectrum in VASP, 4 runs (96 to 100 atoms): 562 to 1,004 s each on 16 vCPUs (AMD EPYC, Intel Xeon).", "r²SCAN+rVV10 elastic constants in VASP, with no result: 2,129 s on 16 vCPUs (AMD EPYC)."]}